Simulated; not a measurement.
{"formula": "C13H13ClN2O3", "space_group": "P2_1", "property": "orbital make-up of the electronic states", "method": {"name": "r²SCAN+rVV10, with Löwdin's projections of the states", "program": "our DFT code", "known_error": "In our tests on 61 crystals, our DFT code and VASP agreed within 0.05 eV on a centre and 1 point on a share nine times in ten, but another choice of orbitals often changes a share by 10 to 60% of itself, and typically moves a centre by 0.1 eV, or by 0.3 for an early metal's d and 0.7 for a metal's p."}, "notes": ["Our DFT code projects the states on free atoms' orbitals, made orthogonal by Löwdin's method, and our own script averages over energy, so counts and shares are approximate.", "A shell's centre is the mean energy of the middle 80% of its filled states, over all its element's atoms, and its marks are the means around their 10% and 90% points. Its count includes its share of the bonds, so a formally empty shell has one too.", "Energies are from the valence-band top, and states are counted down to −12 eV. A shell may have gaps between its marks, so its centre is a mean and needn't be a level. Weight in a distant band can pull a mark far out, and the centre too.", "The shares of the highest filled and the lowest empty state are means over any states that are degenerate with them. Those within 0.3 eV can differ, since a flatter band nearby can outweigh that state.", "The rest of the states lies in shells that aren't named, such as most elements' outer s, or in no orbital, as between the atoms.", "The remaining notes are on the crystal's structure and ground state.", "In a crystal of molecules, the gap in r²SCAN+rVV10 was typically 35 to 45% narrower than by G₀W₀ in our tests."], "caution": "Some of these results are doubtful; see the notes after them.", "structure": {"cell": {"a": 8.833, "b": 5.685, "c": 12.327, "beta": 87.14}, "sites": [["C", "2a", -0.0034, 0.0132, 0.2067], ["C", "2a", 0.0367, 0.8509, 0.1269], ["C", "2a", 0.0611, 1, 0.3074], ["C", "2a", 0.1423, 0.6748, 0.1466], ["C", "2a", 0.1651, 0.8272, 0.3286], ["C", "2a", 0.207, 0.6622, 0.2486], ["C", "2a", 0.2683, 0.1129, 0.7204], ["C", "2a", 0.2918, 0.9864, 0.9165], ["C", "2a", 0.2996, 0.2627, 0.6354], ["C", "2a", 0.3173, 0.4738, 0.2726], ["C", "2a", 0.3288, 0.1474, 0.8232], ["C", "2a", 0.3957, 0.4577, 0.6499], ["C", "2a", 0.4217, 0.3375, 0.833], ["H", "2a", -0.0156, 0.8582, 0.0494], ["H", "2a", 0.0863, 0.6477, 0.809], ["H", "2a", 0.1702, 0.9531, 0.9247], ["H", "2a", 0.2145, 0.8156, 0.407], ["H", "2a", 0.1926, 0.9658, 0.7084], ["H", "2a", 0.251, 0.239, 0.5572], ["H", "2a", 0.253, 0.4101, 0.1017], ["H", "2a", 0.3481, 0.8162, 0.9058], ["H", "2a", 0.3254, 0.062, 0.9931], ["H", "2a", 0.3962, 0.5893, 0.4966], ["H", "2a", 0.475, 0.3814, 0.9076], ["H", "2a", 0.4711, 0.1248, 0.2374], ["H", "2a", 0.5029, 0.7506, 0.591], ["O", "2a", 0.1795, 0.5198, 0.0674], ["O", "2a", 0.3519, 0.3271, 0.1963], ["O", "2a", 0.3712, 0.4652, 0.3644], ["N", "2a", 0.4315, 0.6151, 0.5732], ["N", "2a", 0.4533, 0.4857, 0.749], ["Cl", "2a", 0.0071, 0.2013, 0.4088]], "relaxed_in": "r²SCAN+rVV10", "starting_structure": "a measured one from the Crystallography Open Database"}, "values": {"filled_shells": {"C 2p": {"electrons_per_atom": 2.7, "centre_eV": -5.35, "lower_mark_eV": -9.9, "upper_mark_eV": -1.4}, "H 1s": {"electrons_per_atom": 0.6, "centre_eV": -6.47, "lower_mark_eV": -10.4, "upper_mark_eV": -3.8}, "O 2p": {"electrons_per_atom": 4.7, "centre_eV": -3.87, "lower_mark_eV": -8.2, "upper_mark_eV": -1.3}, "N 2p": {"electrons_per_atom": 3.8, "centre_eV": -6.09, "lower_mark_eV": -10.2, "upper_mark_eV": -1.1}, "Cl 3p": {"electrons_per_atom": 5.1, "centre_eV": -3.38, "lower_mark_eV": -6.7, "upper_mark_eV": -1.8}}, "shares_within_0.3_eV_of_the_valence_band_top_percent": {"C 2p": 61, "O 2p": 19, "Cl 3p": 11, "N 2p": 7, "the rest": 1}, "shares_within_0.3_eV_of_the_conduction_band_bottom_percent": {"C 2p": 75, "N 2p": 16, "O 2p": 2, "the rest": 6}, "shares_of_the_highest_filled_state_percent": {"C 2p": 60, "O 2p": 17, "Cl 3p": 13, "N 2p": 9, "H 1s": 1, "the rest": 1}, "shares_of_the_lowest_empty_state_percent": {"C 2p": 75, "N 2p": 15, "O 2p": 3, "the rest": 6}}, "ground_state": {"method": "r²SCAN+rVV10", "program": "our DFT code", "energy_above_hull_meV_per_atom": 201, "magnetic_order": "none"}, "notes_on_the_results": {"notes": ["What a shell has below the lowest energy that is counted, as in the 2s bands of N, O and F, is left out, so its count can be short. That limit may run through a band here, so the marks and centres of H 1s and N 2p may depend on it.", "The remaining notes are on the crystal's structure and ground state.", "Its volume ends 6% smaller than in the measured structure from which it began. The calculation leaves out thermal and zero-point expansion."]}, "run_times": {"this_property": ["Our DFT code, r²SCAN+rVV10 single point with density of states (64 atoms, 45 k-points, 350-point k-mesh for the density of states): 5.1 min on 16 vCPUs (Intel Xeon)."]}}